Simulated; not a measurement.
{"formula": "C26H12N4S2", "space_group": "P-1", "property": "orbital make-up of the electronic states", "method": {"name": "r²SCAN+rVV10, with Löwdin's projections of the states", "program": "our DFT code", "known_error": "In our tests on 61 crystals, our DFT code and VASP agreed within 0.05 eV on a centre and 1 point on a share nine times in ten, but another choice of orbitals often changes a share by 10 to 60% of itself, and typically moves a centre by 0.1 eV, or by 0.3 for an early metal's d and 0.7 for a metal's p."}, "notes": ["Our DFT code projects the states on free atoms' orbitals, made orthogonal by Löwdin's method, and our own script averages over energy, so counts and shares are approximate.", "A shell's centre is the mean energy of the middle 80% of its filled states, over all its element's atoms, and its marks are the means around their 10% and 90% points. Its count includes its share of the bonds, so a formally empty shell has one too.", "Energies are from the valence-band top, and states are counted down to −12 eV. A shell may have gaps between its marks, so its centre is a mean and needn't be a level. Weight in a distant band can pull a mark far out, and the centre too.", "The shares of the highest filled and the lowest empty state are means over any states that are degenerate with them. Those within 0.3 eV can differ, since a flatter band nearby can outweigh that state.", "The rest of the states lies in shells that aren't named, such as most elements' outer s, or in no orbital, as between the atoms."], "caution": "Some of these results are doubtful; see the notes after them.", "structure": {"cell": {"a": 6.933, "b": 7.709, "c": 9.007, "alpha": 80.96, "beta": 89.17, "gamma": 87.55}, "sites": [["C", "2i", 0.0085, 0.4435, 0.3583], ["C", "2i", 0.0448, 0.6707, 0.5193], ["C", "2i", 0.056, 0.619, 0.3733], ["C", "2i", 0.1131, 0.7369, 0.2484], ["C", "2i", 0.1335, 0.6903, 0.103], ["C", "2i", 0.1557, 0.9121, 0.2595], ["C", "2i", 0.3046, 0.0285, 0.7457], ["C", "2i", 0.3133, 0.1021, 0.8783], ["C", "2i", 0.3529, 0.1247, 0.6088], ["C", "2i", 0.3706, 0.2725, 0.8769], ["C", "2i", 0.4146, 0.2965, 0.6039], ["C", "2i", 0.4219, 0.3695, 0.7394], ["C", "2i", 0.4742, 0.4205, 0.4804], ["H", "2i", 0.0148, 0.4028, 0.2485], ["H", "2i", 0.0792, 0.8036, 0.5315], ["H", "2i", 0.2577, 0.8952, 0.7528], ["H", "2i", 0.2744, 0.0248, 0.9844], ["H", "2i", 0.3434, 0.0709, 0.5051], ["H", "2i", 0.3739, 0.3283, 0.9799], ["N", "2i", 0.1551, 0.6562, 0.9829], ["N", "2i", 0.1898, 0.0566, 0.2662], ["S", "2i", 0.5005, 0.5841, 0.7106]], "relaxed_in": "r²SCAN+rVV10", "starting_structure": "a measured one from the Crystallography Open Database"}, "values": {"filled_shells": {"C 2p": {"electrons_per_atom": 2.7, "centre_eV": -5.35, "lower_mark_eV": -10.1, "upper_mark_eV": -1.7}, "H 1s": {"electrons_per_atom": 0.7, "centre_eV": -6.2, "lower_mark_eV": -10.1, "upper_mark_eV": -3.4}, "N 2p": {"electrons_per_atom": 3.5, "centre_eV": -3.97, "lower_mark_eV": -5.0, "upper_mark_eV": -2.5}, "S 3p": {"electrons_per_atom": 3.8, "centre_eV": -3.69, "lower_mark_eV": -7.5, "upper_mark_eV": -0.5}}, "shares_within_0.3_eV_of_the_valence_band_top_percent": {"C 2p": 62, "S 3p": 35, "N 2p": 2, "the rest": 1}, "shares_within_0.3_eV_of_the_conduction_band_bottom_percent": {"C 2p": 74, "N 2p": 24, "the rest": 1}, "shares_of_the_highest_filled_state_percent": {"C 2p": 68, "S 3p": 30, "N 2p": 1, "the rest": 1}, "shares_of_the_lowest_empty_state_percent": {"C 2p": 71, "N 2p": 27, "the rest": 2}}, "ground_state": {"method": "r²SCAN+rVV10", "program": "our DFT code", "energy_above_hull_meV_per_atom": 312, "magnetic_order": "none"}, "notes_on_the_results": {"notes": ["What a shell has below the lowest energy that is counted, as in the 2s bands of N, O and F, is left out, so its count can be short. That limit may run through a band here, so the marks and centres of C 2p and H 1s may depend on it.", "The remaining notes are on the crystal's structure and ground state.", "Its volume ends 7% smaller than in the measured structure from which it began. The calculation leaves out thermal and zero-point expansion.", "In our tests on crystals of molecules, so narrow a gap in r²SCAN+rVV10 was typically 25 to 40% narrower than HSE06's, which may itself be too narrow."]}, "run_times": {"this_property": ["Our DFT code, r²SCAN+rVV10 single point with density of states (44 atoms, 80 k-points, 448-point k-mesh for the density of states): 1.7 min on 16 vCPUs (AMD EPYC)."]}}